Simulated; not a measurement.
{"formula": "SrAgBiSe3", "space_group": "P2_1/m", "property": "surface energy and band edges", "of": {"face": "(0 0 1)", "termination": "Se, with BiSe at 0.36 Å beneath it as cut"}, "method": {"name": "r²SCAN+rVV10 on a slab, with HSE06 for the band edges that are marked so", "program": "dft", "known_error": "In our tests on ten faces, ionisation energies were on average 0.4 eV off in HSE06 and 0.8 in r²SCAN, and up to 1.1 and 1.7 too low (MgO), and seven faces' affinities 0.3 and 0.4 eV off on average, and up to 0.9 and 1.2; the surface energy is untested."}, "notes": ["The cut breaks 5.6 Bi–Se (2.89 Å) and 5.6 Sr–Se (3.30 Å) bonds per nm², for the two new faces together.", "The slab is bare and stoichiometric. A learned potential (PET-OMat) chose its cut and starting positions, from which r²SCAN+rVV10 relaxed it, with its middle held. A reconstruction may have been missed.", "The remaining notes are on the crystal's structure and ground state.", "r²SCAN+rVV10 puts Cu's and Ag's filled d levels too high, so such a compound's gap is typically 0.6 to 1.1 eV too narrow, and can close.", "With spin–orbit coupling a gap in r²SCAN+rVV10 is usually too narrow, so it needn't be nearer the real one than the gap without."], "values": {"surface_energy_J_per_m2": 0.48, "ionisation_energy_eV": 5.5, "electron_affinity_eV": 4.31, "ionisation_energy_hse06_eV": 5.83, "electron_affinity_hse06_eV": 4.24, "gap_at_face_eV": 1.19, "tensile_surface_stress_averaged_over_directions_N_per_m": 1.4, "outer_atoms_move_out_from_slab_middle_A": {"Se": -0.01}}, "structure": {"cell": {"a": 8.529, "b": 4.209, "c": 9.273, "beta": 103.56}, "sites": [["Ag", "2e", 0.0853, 0.25, 0.0844], ["Sr", "2e", 0.1922, 0.25, 0.746], ["Bi", "2e", 0.6749, 0.25, 0.6599], ["Se", "2e", 0.0954, 0.25, 0.3795], ["Se", "2e", 0.5682, 0.25, 0.34], ["Se", "2e", 0.7475, 0.25, 0.9915]], "relaxed_in": "r²SCAN+rVV10", "starting_structure": "a calculated one from the Alexandria database", "slab": {"atoms": 36, "thickness_A": 27.0, "surface_cell": {"a": 4.21, "b": 8.53, "gamma": 90.0}}}, "ground_state": {"method": "r²SCAN+rVV10", "program": "dft", "energy_above_hull_meV_per_atom": 31, "magnetic_order": "none"}, "notes_on_the_results": {"notes": ["The values leave out spin–orbit coupling, which takes the crystal's gap from 1.19 to 0.60 eV, and can move both band edges."]}, "run_times": {"this_property": ["The learned potential PET-OMat, first guess at the structure, which DFT may not use (12 atoms): 11 s on 4 vCPUs (AMD EPYC).", "The learned potential PET-OMat, screening and relaxations of candidate slabs, 3 runs (at most 128 atoms): from 42 s (1 face) to 6.1 min (14 faces) on 16 vCPUs, summing to 7.7 min.", "r²SCAN+rVV10 relaxation in a fixed cell, 6 runs (8 k-points, cell with vacuum): from 24 s (24 atoms, 4 steps) to 64 s (36 atoms, 8 steps) on 16 vCPUs (Intel Xeon), summing to 4.1 min.", "r²SCAN+rVV10 single point, 6 runs (cell with vacuum): from 12 s (24 atoms, 10 k-points) to 33 s (36 atoms, 10 k-points) on 16 vCPUs (Intel Xeon), summing to 2.2 min.", "r²SCAN+rVV10 single point, 6 runs: from 12 s (12 atoms, 45 k-points) to 23 s (24 atoms, 6 k-points, cell with vacuum) on 4 vCPUs (Intel Xeon), summing to 93 s.", "r²SCAN+rVV10 single point with band energies, 3 runs (36 atoms, cell with vacuum): from 74 s (15 k-points, bands at 21 k-points) to 75 s (15 k-points, bands at 26 k-points) on 16 vCPUs (Intel Xeon), summing to 3.7 min.", "r²SCAN+rVV10 single point with band energies, 2 runs (12 atoms, bands at 1 k-point): 12 s (30 k-points) and 15 s (48 k-points) on 4 vCPUs (Intel Xeon).", "HSE06 single point with band energies (12 atoms, 48 k-points, bands at 2 k-points): 33 s on 16 vCPUs (AMD EPYC).", "HSE06 single point, 3 runs (24 atoms, 6 k-points, cell with vacuum): 72 s to 1.8 min each on 16 vCPUs (Intel Xeon), summing to 4.5 min.", "Together these used 6.2 vCPU-hours.", "These runs were for 3 cuts of its faces together."]}}